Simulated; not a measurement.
{"formula": "(C12H14N2)Br2", "space_group": "P-1", "property": "relaxed structure and formation energy", "method": {"name": "r²SCAN+rVV10", "program": "dft", "known_error": "On molecular and organic crystals with hydrogen in our tests, none with a Hubbard U, it put 14 formation energies 0.1 eV per atom below their measured enthalpies, and made volumes 5% too small, on average. Its competing phases and elements may have used any of our builds. Put on one zero, their energies agreed within 0.13 meV per atom in nine of ten, but about one magnetic run in fifty ended in another state."}, "notes": ["The hull is built from a list of measured and predicted phases of these elements, in the same method. Most of those were relaxed by a learned potential and then loosely by DFT, which in a few left the potential's cell as it was.", "The formation energy leaves out zero-point energy, which matters with so much hydrogen.", "The cohesive energy is relative to free atoms, and not to free molecules.", "An organic compound can lie far above the hull and still keep, since its bonds change only over high barriers.", "A label such as C1 counts that element's sites, in the structure's order.", "The formation energy is relative to graphite, H₂ molecules, N₂ molecules and solid Br₂.", "Our list of phases has no other structure of this formula, so none was compared.", "In a crystal of molecules, the gap in r²SCAN+rVV10 was typically 35 to 45% narrower than by G₀W₀ in our tests."], "structure": {"cell": {"a": 5.421, "b": 6.558, "c": 9.623, "alpha": 78.02, "beta": 83.79, "gamma": 69.86}, "sites": [["C", "2i", 0.0227, 0.1107, 0.2038], ["C", "2i", 0.0903, 0.8954, 0.544], ["C", "2i", 0.1485, 0.1769, 0.0797], ["C", "2i", 0.2041, 0.2935, 0.3291], ["C", "2i", 0.3099, 0.3014, 0.0814], ["C", "2i", 0.3391, 0.3589, 0.2078], ["H", "2i", 0.1017, 0.9915, 0.7863], ["H", "2i", 0.1578, 0.7587, 0.4859], ["H", "2i", 0.1238, 0.1331, -0.019], ["H", "2i", 0.2606, 0.926, 0.5745], ["H", "2i", 0.2167, 0.3325, 0.4319], ["H", "2i", 0.4093, 0.3503, -0.0172], ["H", "2i", 0.4591, 0.4583, 0.2164], ["N", "2i", 0.0518, 0.1709, 0.3252], ["Br", "2i", 0.3369, 0.2787, 0.6949]], "relaxed_in": "r²SCAN+rVV10", "before_relaxation": {"source": "a measured one from the Crystallography Open Database", "space_group": "P-1", "cell": {"a": 5.761, "b": 6.426, "c": 9.685, "alpha": 80.71, "beta": 81.24, "gamma": 70.86}, "sites": [["C", "2i", 0.0318, 0.1184, 0.2122], ["C", "2i", 0.0795, 0.8836, 0.5328], ["C", "2i", 0.1525, 0.1743, 0.0835], ["C", "2i", 0.217, 0.2958, 0.3329], ["C", "2i", 0.3086, 0.3009, 0.0875], ["C", "2i", 0.3422, 0.3541, 0.2107], ["H", "2i", 0.0739, 0.9714, 0.7856], ["H", "2i", 0.0931, 0.7732, 0.4676], ["H", "2i", 0.1258, 0.1398, 0.0011], ["H", "2i", 0.24, 0.8788, 0.5509], ["H", "2i", 0.2436, 0.3285, 0.4182], ["H", "2i", 0.3897, 0.3476, 0.0025], ["H", "2i", 0.446, 0.441, 0.2115], ["N", "2i", 0.065, 0.1726, 0.3326], ["Br", "2i", 0.3357, 0.2744, 0.6981]]}}, "values": {"formation_energy_eV_per_atom": -0.09, "energy_above_hull_meV_per_atom": 214, "cohesive_energy_eV_per_atom": 4.68, "band_gap_eV": 2.4, "gap_is_direct": false, "least_direct_gap_eV": 2.43, "density_g_per_cm3": 1.83, "volume_Å3_per_atom": 10.47, "magnetic_order": "none", "dimensions_of_bonding": 0, "is_polar": false, "nearest_neighbours_Å": {"C–H": 1.08, "C–N": 1.34, "H–Br": 2.58}, "neighbours": {"C1 and C4": "1 H at 1.09 Å, 1 N at 1.34 to 1.35 Å and 1 C at 1.38 Å (N–C–C 120°)", "C2": "2 H at 1.09 Å (109° apart), 1 N at 1.47 Å and 1 C at 1.53 Å (N–C–C 110°)", "C3, C5 and C6": "1 H at 1.08 to 1.09 Å and 2 C at 1.38 to 1.39 Å (C–C–C 119°)", "H1, H2, H3, H4, H5, H6 and H7": "1 C at 1.08 to 1.09 Å", "N": "3 C (1 at 1.34, 1 at 1.35 and 1 at 1.47 Å)", "Br": "3 H (1 at 2.58, 1 at 2.60 and 1 at 2.66 Å)"}, "lowest_mixture_of_other_formulas": [{"formula": "NH4Br", "space_group": "P-43m", "share_of_atoms": 0.4, "formation_energy_eV_per_atom": -0.6, "structure_is_from": "the Materials Project"}, {"formula": "C", "share_of_atoms": 0.35}, {"formula": "CH4", "space_group": "I-43m", "share_of_atoms": 0.25, "formation_energy_eV_per_atom": -0.258, "structure_is_from": "the Materials Project"}], "energy_above_that_mixture_meV_per_atom": 214}, "measured": ["Measured at 298 K: a = 5.761 Å, b = 6.426 Å, c = 9.685 Å, α = 80.71°, β = 81.24° and γ = 70.86° (Rukiah et al., Acta Crystallographica C, 2016; COD 2020389). The relaxed volume is 5.5% smaller. In the measured cell, the relaxed fractional coordinates put every atom but H within 0.18 Å of its measured place, and every H within 0.47 Å. A measured place of H is often rough, above all where it was found with X-rays, which hardly see H and put it too near the atom that it is bonded to.", "Measured: volume 11.08 Å³/atom (298 K, diffraction)."], "notes_on_the_results": {"notes": ["DFT reaches this structure both by itself and after a learned potential has taken the relaxation's first steps. No distortion of lower symmetry was looked for, except any that an order of spins or orbitals brings, so the crystal may be unstable against one.", "Its volume ends 6% smaller than in the measured structure from which it began. The calculation leaves out thermal and zero-point expansion.", "The strongest bonds, judged by their lengths, form separate C₁₂H₁₄N₂ groups and single Br atoms, and the shortest contact between those is H–H at 2.25 Å. That joins two of one kind of part, and not parts of different kinds. Between atoms other than H it is C–Br at 3.28 Å.", "No moments survive from a start with parallel spins.", "The band gap is indirect, from the zone-boundary point k = (0, 0, 0.5) to a point near k = (−0.03, 0.22, 0.16). The least direct gap lies at Γ. Here k is in the reciprocal axes of the conventional cell."]}, "run_times": {"relaxation_and_ground_state": ["The learned potential PET-MAD, first guess at the structure, which DFT may not use (30 atoms): 22 s on 4 vCPUs (AMD EPYC).", "r²SCAN+rVV10 single point, 2 runs (30 atoms, 32 k-points, spin-polarised): 8 to 9 s each on 16 vCPUs (AMD EPYC).", "r²SCAN+rVV10 relaxation, 5 runs (30 atoms): from 6 s (36 k-points, 2 steps) to 21 s (32 k-points, 15 steps) on 16 vCPUs (AMD EPYC), summing to 63 s.", "r²SCAN+rVV10 single point with band energies, 3 runs (30 atoms, 36 k-points): from 7 s (bands at 15 k-points) to 13 s (bands at 116 k-points) on 16 vCPUs (AMD EPYC), summing to 28 s.", "Together these used 30 vCPU-minutes."]}}